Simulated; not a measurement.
{"formula": "Sc6SiS5", "space_group": "C2/m", "property": "electron–phonon coupling and superconductivity", "method": {"name": "Harmonic phonons and their coupling to the electrons by linear response in r²SCAN, without spin–orbit coupling, and then the isotropic Eliashberg equations, with an assumed μ* of 0.13, the conventional value (arXiv:cond-mat/9604124), which we take at the phonons' root mean square energy", "program": "dft", "known_error": "In our tests on 39 superconductors it gave 0.3 to 5.5 times the measured transition temperature, and typically 1.3 times, on 20 its λ was typically 1.5 times the value inferred from experiment, and a few metals that hardly superconduct, or don't, got transitions of up to 12 K."}, "notes": ["The mesh of phonons stands for a supercell 11 Å wide. The electrons' smearing of 0.4 eV, with which the phonons were calculated, can hide a weak charge-density wave. For the sums over the Fermi surface, the phonons and their coupling were interpolated onto a much denser mesh.", "With an eighth of the points on the mesh for the Fermi surface, λ comes out within 1%, and the transition within 0.1 K. The full mesh's density of states is within 3% of the converged one. The phonons' own mesh wasn't refined. At q = (0, 1, 0), q = (0, 1, 0.5), q = (0.5, 0.5, 0) and q = (0.5, 0.5, −0.5) in the reciprocal axes of the cell that is given, where a distortion would double the primitive cell, the phonons are merely interpolated, so an instability there could be missed.", "Our own script gets the gap at 0 K, which is Δ and not 2Δ, from the isotropic transition by Mitrović's fit, the coherence length from that gap, and the penetration depth from λ and the plasma energy, as means over directions for a crystal without defects."], "caution": "Some of these results are doubtful; see the notes after them.", "values": {"electron_phonon_coupling_lambda": 0.39, "lambda_by_the_element_that_moves": {"Sc": 0.26, "Si": 0.02, "S": 0.11}, "three_lowest_branches_share_of_lambda_percent": 12, "most_strongly_coupled_share_of_the_zone_that_gives_half_of_lambda_percent": 46, "superconducting_temperature_K": 0.35, "superconducting_temperature_at_other_mu_star_K": {"0.10": 0.88, "0.16": 0.1}, "superconducting_temperature_anisotropic_K": 0.43, "superconducting_temperature_by_mcmillans_formula_K": 0.4, "superconducting_temperature_by_allen_and_dynes_formula_K": 0.4, "superconducting_gap_meV": 0.053, "london_penetration_depth_nm": 50, "coherence_length_nm": 1600, "sommerfeld_coefficient_with_phonon_enhancement_mJ_per_K2_per_mol_of_formula_units": 18, "states_of_both_spins_at_fermi_level_per_eV_per_atom": 0.45, "plasma_energy_eV": 4.6, "root_mean_square_fermi_speed_1e6_m_per_s": 0.58, "coupling_weighted_logarithmic_mean_phonon_energy_meV": 23, "coupling_weighted_root_mean_square_phonon_energy_meV": 26, "lambda_times_mean_square_phonon_energy_meV2": 260, "phonon_energy_below_which_half_of_lambda_lies_meV": 22, "highest_phonon_energy_meV": 48}, "structure": {"cell": {"a": 6.442, "b": 11.165, "c": 6.446, "beta": 109.47}, "sites": [["Sc", "4i", 0.2467, 0, 0.7549], ["Sc", "8j", 0.2464, 0.1638, 0.247], ["Si", "2a", 0, 0, 0], ["S", "2d", 0, 0.5, 0.5], ["S", "4g", 0, 0.3332, 0], ["S", "4h", 0, 0.1681, 0.5]], "relaxed_in": "r²SCAN", "starting_structure": "a calculated one from the Alexandria database"}, "ground_state": {"method": "r²SCAN", "program": "dft", "energy_above_hull_meV_per_atom": 3, "magnetic_order": "none"}, "notes_on_the_results": {"notes": ["The density of states is averaged over much less than 0.1 eV, and a mean over that range differs from it.", "The anisotropic transition temperature is from equations that let the gap vary over the Fermi surface, and follow the density of states away from the Fermi level. At a quarter of that temperature, the middle 90% of the states at the Fermi level have gaps of 0.040 to 0.076 meV, a spread of 58% of their mean. With a transition under 1 K, that spread is unsure, and isn't among the values."]}, "run_times": {"this_property": ["r²SCAN single point, 2 runs (12 atoms): 7 s (36 k-points) and 43 s (8×8×8 k-mesh) on 4 vCPUs (Intel Xeon 6975P-C).", "r²SCAN relaxation (12 atoms, 192 k-points, 4 steps): 30 s on 4 vCPUs (Intel Xeon 6975P-C).", "r²SCAN DFPT electron–phonon coupling with its ground state, Boltzmann resistivity and Eliashberg equations (12 atoms, 162 k-points, 6-point q-mesh, 3,072-point fine k- and q-mesh): 85 min on 60 vCPUs (Intel Xeon).", "Together these used 85 vCPU-hours."]}}